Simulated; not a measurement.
{"formula": "Sr2LaNi4Ga2", "space_group": "C2/m", "property": "Bader charges", "method": {"name": "r²SCAN, with Bader's analysis of the density", "program": "our DFT code", "known_error": "In our tests on over 100 crystals, our DFT code's and VASP's mean charges of an element differed by 0.01 e in the median, and by about 0.3 e at most, in perchlorates, where our DFT code's match a calculation with all the electrons."}, "notes": ["Sites are numbered by element in the order of the structure's list, and are given only where an element's atoms differ by 0.05 e or more.", "A Bader charge is not an oxidation state: in a salt it's usually smaller, and in an alloy it also counts how the atoms share the space.", "Our own script averages the atoms' charges, and gives any maximum of the density on a bond between two like atoms of a non-metal or metalloid to those atoms.", "Electrons between the atoms, as in an electride, count as an atom's unless the density has a maximum there."], "structure": {"cell": {"a": 10.539, "b": 4.209, "c": 8.445, "beta": 98.38}, "sites": [["Sr", "4i", 0.3771, 0, 0.6143], ["La", "2a", 0, 0, 0], ["Ni", "4i", 0.0957, 0, 0.6768], ["Ni", "4i", 0.2554, 0, 0.9192], ["Ga", "4i", 0.3229, 0, 0.2055]], "relaxed_in": "r²SCAN", "starting_structure": "a calculated one from the Open Quantum Materials Database"}, "values": {"mean_charges_e": {"Sr": 1.24, "La": 1.38, "Ni": -0.79, "Ga": -0.35}, "charges_of_unlike_sites_e": {"Ni1": -0.97, "Ni2": -0.61}, "mean_basin_volumes_Å3": {"Sr": 20.0, "La": 24.4, "Ni": 19.7, "Ga": 20.9}}, "ground_state": {"method": "r²SCAN", "program": "our DFT code", "energy_above_hull_meV_per_atom": 68, "magnetic_order": "none"}, "run_times": {"this_property": ["Our DFT code, r²SCAN single point with Bader charges (9 atoms, 480 k-points): 19 s on 16 vCPUs (AMD EPYC)."]}}